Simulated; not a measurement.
{"title": "The residual resistivity of Ir (fcc) with In on sites of Ir, 12.0 for each 100 of all its sites", "composition, at.%": {"Ir": 88.0, "In": 12.0}, "the perfect crystal": "Ir (fcc), Fm-3m (225)", "series": ["The residual resistivity of Ir (fcc) with In on sites of Ir", "The residual resistivity of Ir (fcc) with defects, about 12 for each 100 of all the crystal's sites", "The residual resistivity of metals with In on sites of the host, about 12 for each 100 of all the crystal's sites"], "method": "The Kubo–Greenwood formula, summed by our own script on the levels and velocities of plane-wave PAW DFT in VASP 6.6.1, in r²SCAN, PBEsol and LDA, all on structures that PBEsol relaxed at 400 eV on 2×2×2 k-points. Each method has one self-consistent run on each cell, on 8 other inequivalent k-points, at 400 eV, with a Gaussian smearing of 0.1 eV and the PBE PAW datasets In and Ir. The runs have no spin, and no moments were tried. A periodic cell conducts perfectly by itself, so each one's conductivity, as a mean over directions, was summed with an added scattering rate η of 0.1 to 0.5 eV (a Lorentzian's half width), and fitted to 1/(ρ + aη) + cη. The result is the cells' mean ρ, and the extrapolation is our own. The atoms are at rest, so it leaves out phonons, as well as grain boundaries, surfaces, spin–orbit coupling and localisation beyond the cell.", "structures found by": "Three supercells of different shapes each had 208 Ir sites. In each, 25 random Ir atoms were replaced by In. Each cell was shaken and relaxed on the learned potential PET-MAD, and PBEsol then relaxed its atoms and its cell. The disorder is frozen in, and wasn't annealed. We didn't calculate whether the crystal would hold so much, or would hold it in this form, so a real film may instead have other defects, clusters or a second phase.", "our tests": "We compared about 680 of our results with about 3 defects for each 100 sites, in PBEsol, with the dilute limit by another method and program, which they needn't match exactly. In hosts with ample carriers, about 530 defects with no spin gave a median of 0.99 times that limit, with four fifths between 0.78 and 1.22 times, and all between 0.3 and 2.5. Another 70 weak scatterers, whose limit is under 5 µΩ·cm, gave 0.8 to 2.3 times, and 34 that were run with spin 0.2 to 1.9. In semimetals and other hosts with few carriers, 46 gave 0.1 to 3.3 times. That leaves out the cases that we call unresolved and ten whose guests lay in another place, and no larger amount was compared. The functionals share these errors, so their spread is no bound on them.", "lab check": "This method narrowly passed its lab check on crystals. r²SCAN (or PBEsol, for three with moments) was off by a factor of 1.32 on average, where our limit for passing is 1.35, against the measured residual resistivities of 21 crystals with 2 to 26% of vacancies or solutes. It gave 0.6 to 1.3 times the measured value, but 3.5 times for one nitride whose perfect crystal is unstable. It put in the right order all ten pairs that differ only in amount, and whose measured values differ by over 20%. None had interstitials or exchanged atoms, and none was of NiAl, TiN, Ru, Mo, Rh or Ir.", "results": {"r²SCAN": {"the residual resistivity, in µΩ·cm": 56.2, "the same from each cell alone, µΩ·cm": [54.3, 57.7, 56.5], "the same from η of 0.2 to 0.6 eV, µΩ·cm": 56.7, "the same for the perfect crystal, which should give zero, µΩ·cm": 0.1, "states at the Fermi level, per eV and atom": 0.85, "the perfect crystal's states there": 0.81}, "PBEsol": {"the residual resistivity, in µΩ·cm": 54.5, "the same from each cell alone, µΩ·cm": [53.1, 55.8, 54.6], "the same from η of 0.2 to 0.6 eV, µΩ·cm": 55.0, "the same for the perfect crystal, which should give zero, µΩ·cm": 0.1, "states at the Fermi level, per eV and atom": 0.91, "the perfect crystal's states there": 0.84}, "LDA": {"the residual resistivity, in µΩ·cm": 53.7, "the same from each cell alone, µΩ·cm": [52.1, 55.0, 53.9], "the same from η of 0.2 to 0.6 eV, µΩ·cm": 54.2, "the same for the perfect crystal, which should give zero, µΩ·cm": 0.1, "states at the Fermi level, per eV and atom": 0.91, "the perfect crystal's states there": 0.84}}, "the methods' range, as % of their mean": 5, "the resistivity over the number of defects for each 100 of all the sites, µΩ·cm": {"r²SCAN": 4.7, "PBEsol": 4.5, "LDA": 4.5}, "each element's rough share of the states at the Fermi level within the atoms' spheres, in r²SCAN, %": {"Ir": 97, "In": 3}, "the relaxed cells, in PBEsol": {"density, g/cm³": 20.7, "the perfect crystal's density, g/cm³": 22.6, "swelling over the perfect crystal with as many sites, % by volume (unsure by 0.5 points or more)": 4.2, "the largest principal strain of any cell against the perfect crystal, at equal volumes, % (unsure by up to 2 points)": 0.2, "rms move of the atoms from their sites, Å": 0.07, "shortest and typical distance from an atom of the first element to the nearest of the second, Å": {"In–In": [2.78, 2.88], "In–Ir": [2.68, 2.73], "Ir–Ir": [2.6, 2.66]}}, "the first cell": {"vectors, Å": [[3.898, -9.73, 9.721], [3.89, -7.773, -11.651], [13.61, 5.825, 0.001]], "atoms, Å": [["In", 15.58, -13.66, -1.97], ["In", 19.47, -9.74, -1.91], ["In", 15.56, -11.58, 0.0], ["In", 7.81, -5.88, -9.69], ["In", 5.82, -9.73, -7.87], ["In", 11.67, -3.92, -7.75], ["In", 5.85, -11.68, -5.8], ["In", 15.55, -5.84, -1.92], ["In", 9.71, -13.56, 0.03], ["In", 5.82, -7.84, -5.81], ["In", 7.8, -9.72, -1.93], ["In", 13.64, -9.73, 3.9], ["In", 5.83, -5.83, -3.89], ["In", 9.77, -3.99, -1.97], ["In", 17.49, -3.87, 5.8], ["In", 19.43, -7.79, 3.89], ["In", 5.78, -3.91, -1.87], ["In", 7.69, -1.89, -1.99], ["In", 9.8, 0.05, -2.02], ["In", 3.87, -7.78, 0.02], ["In", 9.78, -1.95, 0.13], ["In", 9.65, -7.82, 5.84], ["In", 11.66, -5.82, 5.86], ["In", 13.69, -3.85, 5.83], ["In", 11.64, 3.9, 0.0], ["Ir", 17.46, -3.9, -9.74], ["Ir", 17.43, -5.88, -7.78], ["Ir", 17.45, -7.8, -5.8], ["Ir", 15.52, -11.56, -3.84], ["Ir", 17.47, -9.68, -3.88], ["Ir", 19.45, -7.79, -3.87], ["Ir", 17.46, -11.62, -1.99], ["Ir", 11.66, -5.91, -9.69], ["Ir", 13.66, -3.91, -9.64], ["Ir", 15.52, -1.97, -9.64], ["Ir", 9.72, -9.72, -7.75], ["Ir", 11.68, -7.78, -7.76], ["Ir", 13.65, -5.88, -7.74], ["Ir", 15.56, -3.91, -7.74], ["Ir", 9.73, -11.68, -5.81], ["Ir", 11.69, -9.7, -5.85], ["Ir", 13.6, -7.77, -5.81], ["Ir", 15.55, -5.88, -5.81], ["Ir", 17.38, -3.91, -5.82], ["Ir", 9.75, -13.6, -3.85], ["Ir", 11.67, -11.64, -3.91], ["Ir", 13.59, -9.72, -3.89], ["Ir", 15.53, -7.8, -3.93], ["Ir", 17.49, -5.85, -3.89], ["Ir", 9.68, -15.54, -1.98], ["Ir", 11.68, -13.6, -2.0], ["Ir", 13.52, -11.62, -1.96], ["Ir", 15.56, -9.64, -1.99], ["Ir", 17.49, -7.78, -1.93], ["Ir", 17.54, -9.67, 0.04], ["Ir", 19.48, -7.72, 0.04], ["Ir", 5.78, -7.74, -9.75], ["Ir", 9.64, -3.86, -9.73], ["Ir", 7.86, -7.82, -7.72], ["Ir", 9.77, -5.86, -7.72], ["Ir", 13.68, -1.93, -7.73], ["Ir", 15.53, -0.01, -7.82], ["Ir", 7.91, -9.77, -5.8], ["Ir", 9.75, -7.81, -5.82], ["Ir", 11.69, -5.9, -5.77], ["Ir", 13.68, -3.92, -5.79], ["Ir", 15.58, -1.92, -5.81], ["Ir", 7.85, -11.69, -3.89], ["Ir", 9.8, -9.72, -3.92], ["Ir", 11.68, -7.79, -3.85], ["Ir", 13.59, -5.84, -3.91], ["Ir", 15.55, -3.87, -3.88], ["Ir", 7.78, -13.53, -1.96], ["Ir", 9.8, -11.64, -1.99], ["Ir", 11.63, -9.7, -1.94], ["Ir", 13.6, -7.83, -1.94], ["Ir", 17.53, -3.89, -1.96], ["Ir", 7.8, -15.61, 0.05], ["Ir", 11.72, -11.62, 0.0], ["Ir", 13.57, -9.68, 0.03], ["Ir", 15.53, -7.85, 0.04], ["Ir", 17.53, -5.83, 0.04], ["Ir", 13.53, -11.67, 1.96], ["Ir", 15.6, -9.69, 1.99], ["Ir", 17.48, -7.77, 1.89], ["Ir", 3.81, -7.76, -7.79], ["Ir", 5.82, -5.86, -7.72], ["Ir", 7.81, -3.87, -7.69], ["Ir", 7.85, -5.82, -5.88], ["Ir", 9.74, -3.88, -5.8], ["Ir", 11.73, -1.95, -5.8], ["Ir", 13.59, -0.05, -5.84], ["Ir", 5.81, -9.74, -3.82], ["Ir", 7.88, -7.78, -3.91], ["Ir", 9.72, -5.88, -3.93], ["Ir", 11.72, -3.9, -3.94], ["Ir", 13.62, -1.96, -3.9], ["Ir", 15.56, -0.04, -3.85], ["Ir", 5.78, -11.71, -1.94], ["Ir", 9.79, -7.74, -1.92], ["Ir", 11.75, -5.88, -1.94], ["Ir", 13.57, -3.89, -1.93], ["Ir", 15.49, -2.0, -1.94], ["Ir", 7.74, -11.66, 0.03], ["Ir", 9.74, -9.74, 0.04], ["Ir", 11.66, -7.77, 0.01], ["Ir", 13.58, -5.86, 0.04], ["Ir", 15.5, -3.89, 0.06], ["Ir", 7.76, -13.62, 1.96], ["Ir", 9.72, -11.62, 1.96], ["Ir", 11.64, -9.71, 1.9], ["Ir", 13.63, -7.76, 1.91], ["Ir", 15.57, -5.84, 1.92], ["Ir", 17.49, -3.93, 1.99], ["Ir", 15.63, -7.75, 3.9], ["Ir", 17.47, -5.83, 3.87], ["Ir", 3.85, -5.83, -5.84], ["Ir", 5.79, -3.85, -5.9], ["Ir", 7.72, -1.96, -5.8], ["Ir", 3.83, -7.81, -3.83], ["Ir", 7.78, -3.88, -3.97], ["Ir", 9.75, -2.0, -3.91], ["Ir", 11.81, -0.01, -3.89], ["Ir", 13.63, 1.96, -3.85], ["Ir", 5.83, -7.78, -1.91], ["Ir", 7.81, -5.94, -1.9], ["Ir", 11.76, -1.94, -1.94], ["Ir", 13.64, -0.01, -1.92], ["Ir", 5.8, -9.74, 0.06], ["Ir", 7.78, -7.75, 0.06], ["Ir", 9.74, -5.88, 0.08], ["Ir", 11.75, -3.93, 0.05], ["Ir", 13.61, -1.96, 0.01], ["Ir", 15.51, 0.0, 0.0], ["Ir", 5.86, -11.61, 1.94], ["Ir", 7.81, -9.73, 1.93], ["Ir", 9.72, -7.8, 1.97], ["Ir", 11.65, -5.84, 1.97], ["Ir", 13.6, -3.91, 1.97], ["Ir", 15.52, -1.94, 1.99], ["Ir", 7.78, -11.64, 3.88], ["Ir", 9.73, -9.72, 3.84], ["Ir", 11.66, -7.77, 3.81], ["Ir", 13.66, -5.86, 3.82], ["Ir", 15.56, -3.89, 3.77], ["Ir", 13.65, -7.73, 5.8], ["Ir", 15.59, -5.94, 5.83], ["Ir", 3.84, -3.86, -3.87], ["Ir", 5.78, -1.91, -3.98], ["Ir", 7.74, 0.02, -3.98], ["Ir", 3.8, -5.83, -1.94], ["Ir", 11.73, 1.94, -1.97], ["Ir", 13.66, 3.86, -1.94], ["Ir", 5.88, -5.88, 0.05], ["Ir", 7.78, -3.93, 0.09], ["Ir", 11.76, 0.02, 0.06], ["Ir", 13.65, 1.91, 0.02], ["Ir", 5.87, -7.8, 1.98], ["Ir", 7.77, -5.84, 1.96], ["Ir", 9.73, -3.92, 1.99], ["Ir", 11.74, -1.95, 2.0], ["Ir", 13.63, 0.01, 1.96], ["Ir", 5.87, -9.74, 3.85], ["Ir", 7.75, -7.78, 3.86], ["Ir", 9.71, -5.83, 3.84], ["Ir", 11.65, -3.87, 3.84], ["Ir", 13.62, -1.91, 3.9], ["Ir", 15.56, -0.03, 3.85], ["Ir", 5.86, -11.65, 5.88], ["Ir", 7.72, -9.77, 5.84], ["Ir", 15.58, -1.81, 5.83], ["Ir", 11.65, -7.87, 7.78], ["Ir", 13.68, -5.88, 7.75], ["Ir", 15.6, -3.88, 7.77], ["Ir", 1.96, -3.92, -1.95], ["Ir", 3.85, -1.92, -1.93], ["Ir", 5.74, -0.01, -1.9], ["Ir", 3.82, -3.92, 0.06], ["Ir", 5.81, -1.95, 0.08], ["Ir", 7.73, 0.02, 0.05], ["Ir", 9.75, 1.84, 0.06], ["Ir", 3.89, -5.8, 1.97], ["Ir", 5.84, -3.9, 1.93], ["Ir", 7.74, -1.97, 2.0], ["Ir", 9.73, 0.03, 2.0], ["Ir", 11.67, 1.89, 1.97], ["Ir", 3.9, -7.72, 3.84], ["Ir", 5.87, -5.85, 3.89], ["Ir", 7.79, -3.91, 3.87], ["Ir", 9.71, -1.96, 3.88], ["Ir", 11.66, -0.05, 3.9], ["Ir", 5.9, -7.76, 5.82], ["Ir", 7.75, -5.77, 5.82], ["Ir", 9.68, -3.86, 5.82], ["Ir", 11.6, -1.94, 5.8], ["Ir", 5.86, -9.72, 7.81], ["Ir", 7.73, -7.78, 7.84], ["Ir", 9.64, -5.8, 7.79], ["Ir", 1.95, -1.96, 0.02], ["Ir", 3.89, -0.06, -0.01], ["Ir", 5.82, 1.92, -0.04], ["Ir", 1.94, -3.94, 1.93], ["Ir", 3.92, -1.95, 1.92], ["Ir", 5.87, -0.05, 1.96], ["Ir", 3.99, -3.92, 3.86], ["Ir", 3.97, -5.87, 5.81], ["Ir", 3.93, -7.73, 7.75], ["Ir", 0.09, -0.01, -0.02]]}, "run_times": ["relaxations with the learned potential PET-MAD, and not DFT, 4 runs (208 atoms): 32 to 61 s each on 4 vCPUs (AMD EPYC).", "PBEsol relaxation, in VASP, 4 runs (208 atoms): 1,807 to 4,335 s each on 32 vCPUs (AMD EPYC, Intel Xeon).", "r²SCAN single point with optical matrix elements, in VASP, 6 runs (208 atoms): 3,081 to 10,962 s each on 32 vCPUs (AMD EPYC, Intel Xeon).", "PBEsol single point with optical matrix elements, in VASP, 6 runs (208 atoms): 2,370 to 7,457 s each on 32 vCPUs (AMD EPYC).", "LDA single point with optical matrix elements, in VASP, 6 runs (208 atoms): 1,721 to 8,603 s each on 32 vCPUs (AMD EPYC, Intel Xeon)."]}